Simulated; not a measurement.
{"property": "formation energy and charge levels of a defect in a 2D semiconductor or insulator", "host": "monolayer MoS₂ (2H)", "formula": "MoS2", "defect": "an adatom of K", "symbol": "K_ad", "series": ["Adatoms on monolayer MoS₂, with what is put in changing", "Monolayers with K as an adatom, with the host changing", "K_ad in monolayer MoS₂, with the biaxial strain changing"], "method": "Plane-wave PAW DFT in our DFT code, on a free-standing monolayer that repeats only in its plane, with no symmetry and no vibrations. r²SCAN+rVV10 made 68 rough relaxations in a cell of 48 sites at one k-point, from different sites, remade bonds, random moves and net spins, and from the lowest neutral shapes among 120 relaxations in the learned potential PET-MAD and in another. r²SCAN+rVV10 relaxed the lowest few at each charge in the main cell of 108 sites at Γ, and HSE06, which has no dispersion here, relaxed the lowest few of those, and each charge's shape at the next. r²SCAN+rVV10 also tried HSE06's lowest. rev-vdW-DF2 relaxed only r²SCAN+rVV10's lowest, or failing that HSE06's. Each of these three functionals has its own lattice, which is held. Forces were brought under 0.025 eV/Å. The charges from −2 to +2 were tried. The screened hybrid is a single point on HSE06's structure. It is r²SCAN with a share of exact exchange that follows the sheet's calculated screening, from 6% at short range to 100% at long range. Spin–orbit coupling is only in the values that name it, which are single points with any moment along the normal. Each listed charge's lowest state in the main cell was tested by our DFT code's search for lower electronic states. A charged cell is corrected to a lone defect by our own form of the dielectric-slab correction (after Komsa and others, Phys. Rev. X 4, 031044), with r²SCAN+rVV10's static polarisabilities and the far atoms' potentials. The large cell has 243 sites.", "lab_check_and_known_error": "This kind missed its lab check for levels, sites and ionisation energies, and passed it for the type of doping. The levels were measured by tunnelling in Mo and W dichalcogenides on substrates, while these sheets are free, and are themselves uncertain by 0.1 to 0.35 eV. With spin–orbit shifts added, HSE06's one-electron levels missed 21 measured depths by 0.30 eV on average (14% of the gap, against a mark of 10%), mostly by being shallower, and ordered 87% of clearly different pairs rightly. Its charge transition levels missed 12 by 0.29 eV (15%), the screened hybrid's by 0.27 (14%), and both ordered only 55% rightly. HSE06 had the measured type of doping in 24 of 26 cases, and the site, shape or spin in 10 of 14, some of them measured on thicker crystals, and two hosts' ionisation energies missed by 3% on average. Before doubtful measurements were set aside those were 25 of 29, 10 of 15 and, for three hosts, 6%. No formation energy was checked against a measurement. In r²SCAN+rVV10, and mostly in Mo and W dichalcogenides, a cell about twice as large moved formation energies and levels by 0.02 eV on average (under 1% of the mean energy or gap), though a shallow carrier's can move by 0.2. In that functional VASP repeated 49 formation energies to 0.02 eV on average (0.7% of their mean size), and 99 levels to under 0.01 eV (0.3% of the gap). In 59 cases from across this kind, a search with three times the starts found an HSE06 state that was over 0.1 eV lower (4% of a typical gap) at 10 of 195 charges, by up to 0.85 eV, though at none in a Mo or W dichalcogenide.", "definitions": "A defect counts as named while its guests stay near their sites and no other atom leaves its own by most of a bond. Other defects of the same atoms, such as swaps, weren't searched in full. Charge transition levels are thermodynamic, between the lowest shapes and spins found at each charge, and include the weakly screened energy of charging a sheet in vacuum. Of the band gaps, only the screened hybrid's and G₀W₀'s have that energy too, so a level just beyond another method's edge (a negative depth) can be inside a free sheet's gap. The screened hybrid's depths can be a few tenths of an eV too large, as its gap is mostly wider than G₀W₀'s and lacks spin–orbit coupling. A substrate or a dielectric would narrow the gap, and make donors and acceptors shallower. A carrier spreads over the cell if its mean weight on the outer half of the atoms is over 60% of that on all. A charge that is only such a carrier isn't counted, and a method that doesn't hold a charge has no value for its levels. A defect that is positive at mid-gap acts as a donor, and one that is negative as an acceptor, while a neutral one may still be a deep trap. There two charges are given where a level lies within 0.1 eV, and a neutral defect's spread carrier counts as given up. The screening length is 2π times the in-plane polarisability. One-electron levels are Kohn–Sham eigenvalues above that method's valence band, aligned by the far atoms with no charge correction. They're among the ten bands on either side of the last filled one, less those that spread over the cell. Without spin or spin–orbit coupling each holds two electrons. HSE06's solid reservoirs have r²SCAN+rVV10's cells, which are scaled to its own minimum unless they hold layers, chains or molecules. In a limit that is rich in one of the host's elements, the monolayer sets the other's, and no further compound is considered. A method in which the monolayer is unstable against its elements has no such limits. Heights count from the bent sheet, and nearest atoms are in Å from the defect's middle, with z along the normal. Moments are Hirshfeld's. A small v is a vacancy.", "notes": ["At the charge +2, r²SCAN+rVV10 didn't hold a further hole at the defect.", "At the charge -1, r²SCAN+rVV10 didn't hold a further electron at the defect.", "At the charge -2, r²SCAN+rVV10 didn't hold a further electron at the defect."], "host_values": {"lattice_constants_Å": {"HSE06": [3.15], "r²SCAN+rVV10": [3.172], "rev-vdW-DF2": [3.17]}, "bonds_in_HSE06_Å": {"Mo–S": [2.39]}, "band_gap_eV": {"HSE06": 2.22, "screened hybrid": 2.75, "r²SCAN+rVV10": 1.77, "rev-vdW-DF2": 1.73, "r²SCAN+rVV10 with spin–orbit coupling": 1.73, "G₀W₀ from r²SCAN, on HSE06's structure": 2.49}, "valence_band_from_the_vacuum_eV": {"HSE06": -6.38, "screened hybrid": -6.66, "r²SCAN+rVV10": -6.16, "rev-vdW-DF2": -6.16, "r²SCAN+rVV10 with spin–orbit coupling": -6.12}, "static_screening_length_in_r²SCAN+rVV10_Å": 42.2, "formation_energy_eV_per_formula_unit": {"HSE06": -2.92, "r²SCAN+rVV10": -2.78, "rev-vdW-DF2": -2.68}}, "formation_energy_when_neutral_eV": {"caution": "Some of these results are doubtful; see the notes after them.", "from bcc K": {"HSE06": -0.8, "r²SCAN+rVV10": -1.15, "rev-vdW-DF2": -0.9, "r²SCAN+rVV10 in the large cell": -1.14}, "notes_on_the_results": {"caution": ["A carrier spreads over the cell, so this value depends on the cell's size. In r²SCAN+rVV10 it moves by +0.22 eV from Γ to the zone's boundary."]}}, "energy_released_as_the_free_neutral_atom_joins_the_sheet_eV": {"HSE06": 1.64, "r²SCAN+rVV10": 2.06, "rev-vdW-DF2": 1.73, "r²SCAN+rVV10 in the large cell": 2.06}, "charge_with_the_Fermi_level_at_mid_gap": {"HSE06": "+1", "screened hybrid": "+1", "r²SCAN+rVV10": "+1", "rev-vdW-DF2": "+1"}, "charges_stable_within_the_gap": {"HSE06": [1, 0], "screened hybrid": [1, 0]}, "charge_transition_levels": [{"transition": "(+1/0)", "caution": "Some of these results are doubtful; see the notes after them.", "from_the_vacuum_eV": {"HSE06": -4.6, "screened hybrid": -4.6, "r²SCAN+rVV10": -4.76, "rev-vdW-DF2": -4.78, "r²SCAN+rVV10 with spin–orbit coupling": -4.76, "r²SCAN+rVV10 in the large cell": -4.71}, "above_the_valence_band_eV": {"HSE06": 1.78, "screened hybrid": 2.06, "r²SCAN+rVV10": 1.4, "rev-vdW-DF2": 1.38, "r²SCAN+rVV10 with spin–orbit coupling": 1.37, "r²SCAN+rVV10 in the large cell": 1.45}, "below_the_conduction_band_eV": {"HSE06": 0.44, "screened hybrid": 0.7, "r²SCAN+rVV10": 0.36, "rev-vdW-DF2": 0.35, "r²SCAN+rVV10 with spin–orbit coupling": 0.36, "r²SCAN+rVV10 in the large cell": 0.32}, "notes_on_the_results": {"caution": ["A carrier spreads over the cell, so this is a shallow, band-like level whose depth is mostly set by the cell's size, above all in the screened hybrid. In r²SCAN+rVV10 it moves by +0.22 eV from Γ to the zone's boundary."]}}], "agreement_of_the_methods": "HSE06, r²SCAN+rVV10 and rev-vdW-DF2 agree on the sign of the formation energy from the elements, and span 0.35 eV, or 30% of the largest. HSE06, screened hybrid, r²SCAN+rVV10 and rev-vdW-DF2 agree on its charge at mid-gap. From the vacuum, the 4 functionals' (+1/0) levels span 0.18 eV, or 8% of HSE06's gap.", "states": [{"charge": 1, "method": "HSE06", "net_spin_μB": 0, "structure": "One K lies 2.68 Å beyond the sheet's outer plane of atoms, in line with a site of Mo along the normal, with 3 S at 3.25 Å and 1 Mo at 4.23 Å.", "Bader_charges_e": ["K +0.93"], "one_electron_levels_in_the_gap_eV": {"HSE06": [], "r²SCAN+rVV10 with spin–orbit coupling": []}, "charge_correction_eV": 1.16, "nearest_atoms": ["K 0.00 0.00 4.24", "S 0.00 1.83 1.56", "S 1.58 -0.92 1.56", "S -1.59 -0.92 1.56", "Mo 0.00 0.00 0.02"], "next_states_found": [{"higher_by_eV": {"HSE06": 0.03}, "net_spin_μB": 0, "structure": "One K lies 2.71 Å beyond the sheet's outer plane of atoms, in a hollow, with 3 S at 3.27 Å."}]}, {"charge": 0, "method": "HSE06", "net_spin_μB": 1, "structure": "One K lies 2.51 Å beyond the sheet's outer plane of atoms, in line with a site of Mo along the normal, with 3 S at 3.13 Å and 1 Mo at 4.06 Å.", "largest_moments_μB": ["Mo 0.15", "Mo 0.08", "Mo 0.08", "Mo 0.08", "Mo 0.08", "Mo 0.08", "Mo 0.08"], "Bader_charges_e": ["K +0.91"], "electrons_spread_over_the_cell": 1, "one_electron_levels_in_the_gap_eV": {"HSE06": [], "r²SCAN+rVV10 with spin–orbit coupling": []}, "nearest_atoms": ["K 0.00 0.00 4.07", "S 0.00 1.84 1.54", "S 1.59 -0.92 1.54", "S -1.59 -0.92 1.54", "Mo 0.00 0.00 0.01"], "next_states_found": [{"higher_by_eV": {"HSE06": 0.02}, "net_spin_μB": 1, "structure": "One K lies 2.53 Å beyond the sheet's outer plane of atoms, in a hollow, with 3 S at 3.13 Å."}]}], "lowest_neutral_shapes_of_the_search": [{"method": "r²SCAN+rVV10, roughly, in the small cell", "above_the_lowest_eV": 0.0, "net_spin_μB": 1, "structure": "One K lies 2.45 Å beyond the sheet's outer plane of atoms, in line with a site of Mo along the normal, with 3 S at 3.06 and 3.08 (×2) Å and 1 Mo at 3.99 Å."}, {"method": "r²SCAN+rVV10, roughly, in the small cell", "above_the_lowest_eV": 0.03, "net_spin_μB": 1, "structure": "One K lies 2.44 Å beyond the sheet's outer plane of atoms, in a hollow, with 3 S at 3.07 Å."}], "run_times": ["r²SCAN+rVV10 single point in our DFT code (48 atoms): 16 s on 4 vCPUs (AMD EPYC).", "r²SCAN+rVV10 rough relaxations of the search, up to eight in turn, in our DFT code, 13 runs (49 atoms): 94 to 14,202 s each on 4 vCPUs (AMD EPYC, Intel Xeon).", "relaxations with a learned potential, and not DFT (49 atoms): 7 s on one shared H100.", "relaxations with the learned potential PET-MAD, and not DFT (49 atoms): 111 s on 16 vCPUs (AMD EPYC).", "r²SCAN+rVV10 single point in our DFT code, 4 runs (108 to 109 atoms): 25 to 65 s each on 16 vCPUs (AMD EPYC).", "r²SCAN+rVV10 relaxation in our DFT code, 8 runs (109 atoms): 32 to 2,162 s each on 16 vCPUs (AMD EPYC, Intel Xeon).", "HSE06 single point in our DFT code (108 atoms): 13 s on one H200.", "HSE06 relaxation in our DFT code, 5 runs (109 atoms): 11 to 25 s each on one H200.", "HSE06 relaxation in our DFT code (109 atoms): 20 s on one H100.", "HSE06 search for a lower electronic state in our DFT code, 2 runs (109 atoms): 35 to 51 s each on one H200.", "HSE06 search for a lower electronic state in our DFT code, 2 runs (109 atoms): 1,267 to 9,395 s each on 16 vCPUs (AMD EPYC, Intel Xeon).", "r²SCAN+rVV10 search for a lower electronic state in our DFT code, 4 runs (109 atoms): 161 to 1,339 s each on 16 vCPUs (AMD EPYC, AMD EPYC 9755, Intel Xeon).", "screened hybrid single point in our DFT code (108 atoms): 22 s on one H200.", "screened hybrid single point with a search for a lower electronic state in our DFT code (109 atoms): 34 s on one H100.", "rev-vdW-DF2 single point in our DFT code (108 atoms): 21 s on 16 vCPUs (AMD EPYC).", "rev-vdW-DF2 relaxation with a search for a lower electronic state in our DFT code, 2 runs (109 atoms): 39 to 91 s each on 16 vCPUs (AMD EPYC).", "r²SCAN+rVV10 spin–orbit single point in our DFT code (108 atoms): 10 s on one H200.", "r²SCAN+rVV10 spin–orbit single point with a search for a lower electronic state in our DFT code, 2 runs (109 atoms): 19 to 57 s each on one H200.", "r²SCAN+rVV10 single point in our DFT code (243 atoms): 14 s on one H200.", "r²SCAN+rVV10 relaxation in our DFT code, 2 runs (244 atoms): 16 to 24 s each on one H200.", "screened hybrid single point with a search for a lower electronic state in our DFT code (109 atoms): 110 s on one H200."]}